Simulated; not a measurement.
{"formula": "KSr2NpBr8", "space_group": "P2/m", "property": "magnetic ordering temperature, exchange couplings and magnons", "method": {"name": "r²SCAN+U (U = 1 eV on Np) fit to collinear orders' energies, with a classical Monte Carlo", "program": "The DFT code and UppASD 6.0.2", "known_error": "Our tests had too few crystals with such spins to give its error."}, "notes": ["These values belong to the calculated collinear order, which may well not be the real one, and another order would have others.", "The couplings are from the energies of collinear orders, with the relaxed crystal held. 12 runs were made, in cells of up to 24 atoms. The k-meshes have 12 points.", "The Curie–Weiss temperature is much rougher than an ordering temperature, and can have the wrong sign where couplings compete.", "With the same couplings, quantum spins S would have mean-field and Curie–Weiss temperatures (S + 1)/S times as large as these classical ones.", "With a U the couplings and magnons may still be too strong. Classical spins order too low, which can hide that in the temperature.", "The remaining notes are on the crystal's structure and ground state.", "The ground state's moments on neptunium are the spins alone, without the orbital moments that spin–orbit coupling brings. The real moments on neptunium, and their order, may be quite different, or they may vanish.", "With spin–orbit coupling a gap in r²SCAN+U is usually too narrow, so it needn't be nearer the real one than the gap without.", "r²SCAN+U can choose the wrong magnetic order, or give one to a crystal that really has none."], "caution": "Some of these results are doubtful; see the notes after them.", "structure": {"cell": {"a": 6.949, "b": 9.351, "c": 7.127, "beta": 90.13}, "sites": [["K", "1a", 0, 0, 0], ["Sr", "2l", 0.5, 0.2459, 0.5], ["Np", "1b", 0, 0.5, 0], ["Br", "2m", 0.2623, 0, 0.3622], ["Br", "2n", 0.2541, 0.5, 0.3356], ["Br", "4o", 0.2444, 0.2781, 0.8479]], "relaxed_in": "r²SCAN+U (U = 1 eV on Np)", "starting_structure": "a calculated one from the Alexandria database"}, "values": {"curie_temperature_K": null}, "ground_state": {"method": "r²SCAN+U", "program": "dft", "energy_above_hull_meV_per_atom": 51, "magnetic_order": "ferromagnetic", "kind_of_order_is_decided_in_this_method": false}, "notes_on_the_results": {"notes": ["The fit is too poor for any of the figures below to be given as a value. Such a misfit comes from couplings of more than two spins, from orbitals that are filled differently in different orders, or from longer couplings than could be fitted.", "They are fitted to E = −Σ J e·e over pairs of unit vectors, so a positive J favours parallel spins. There are 3 couplings, out to 9.4 Å, which take in those of longer bonds. Of the couplings, 2 are too small to tell from none, and taken as none. The fit misses the energies by 0.02 meV per spin, where those energies span 0.06 meV per spin. The spins are Np 4.0 μB, by the orders' net moments. Spin–orbit coupling is left out, and the functional describes the f moments of Np badly, so what follows may be far from the truth.", "The chief couplings in meV, each with the first atom's number of such neighbours: Np–Np +0.02 (2 at 6.95 Å).", "All of one atom's couplings add up to: Np +0.03 meV.", "In the model this order is stable against every small turn, so no spiral, canting or other order lies lower.", "In a classical Monte Carlo (UppASD) it orders at 0.00 K, against 0.13 K in mean field. Its couplings of over a twentieth of the strongest join the spins only into chains. The Monte Carlo's figure then rests on what little holds the order together, and on the shape of the sample that was simulated, so it isn't given as a value. Whether and where the real crystal orders would also depend on quantum fluctuations and on the anisotropy, which is left out. The Curie–Weiss temperature is +0.13 K for these classical spins.", "Magnons, by UppASD's linear spin-wave theory without anisotropy: their band is 0.03 meV wide, and some spins twist almost freely, at least in one direction, so no stiffness is given for the long waves.", "The remaining notes are on the crystal's structure and ground state.", "The magnetic order is undecided, since the lowest states are too close to rank with confidence."]}, "run_times": {"this_property": ["r²SCAN+U single point, 12 runs (24 atoms, 12 k-points, spin-polarised): 21 to 60 s each on 16 vCPUs (Intel Xeon), summing to 6.8 min.", "UppASD, classical Heisenberg Monte Carlo temperature scan with the model's ground state and spin waves (1 spin and 1 coupling per cell, supercells of some thousands of spins): 26 s on 16 vCPUs (AMD EPYC).", "Together these used 1.9 vCPU-hours."]}}